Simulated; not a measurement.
{"material": "Al3Zr", "structure_type": "L12", "space_group": "Pm-3m (221)", "method": "Plane-wave PAW DFT, on a perfect, fully ordered crystal. r²SCAN, PBEsol and RPBE each relaxed it at 0 K within its space group, and searched its primitive cell for a lower electronic or magnetic state. Each keeps its own lattice. The main method is r²SCAN, whose lattice and moments any further method takes, with no such search. Spin–orbit coupling is left out unless it's named. The linearised Boltzmann equation was solved with harmonic phonons and their couplings from density-functional perturbation theory. It leaves out thermal expansion, anharmonicity, defects, and scattering by other electrons or by spins. A mean resistivity is that of the mean conductivity. A mean free path is the Fermi surface's ρλ over the resistivity, unless it's weighted by the current.", "lab_check": "This method missed its lab check. At room temperature the main method differed from the measured phonon-limited resistivities of 10 compounds by a factor of 1.6 on average (7 too low). Studies of one compound can differ by 70%. It differed from 16 less certain values, most of which include defects' resistance, by a factor of 1.9 on average (15 too low).", "conventional_cell_by_method": {"r²SCAN": {"a_A": 4.0863}, "PBEsol": {"a_A": 4.0716}, "RPBE": {"a_A": 4.1318}}, "primitive_cell_in_r²SCAN": {"vectors_A": [[4.0863, 0.0, 0.0], [0.0, 4.0863, 0.0], [0.0, 0.0, 4.0863]], "fractional_sites": [["Zr", 0.0, 0.0, 0.0], ["Al", 0.0, 0.5, 0.5], ["Al", 0.5, 0.0, 0.5], ["Al", 0.5, 0.5, 0.0]]}, "by_method": {"r²SCAN": {"resistivity_uohm_cm": {"295 K": 9.81, "373 K": 12.9, "673 K": 24.6}, "at_295_K": {"mean_free_path_nm": 9.91, "current_weighted_mean_free_path_nm": 10.4}, "on_the_0_K_Fermi_surface": {"electron_phonon_coupling": 0.401, "transport_coupling": 0.445, "log_mean_phonon_meV": 24.5, "squared_plasma_energy_eV2": 46.4}}, "PBEsol": {"resistivity_uohm_cm": {"295 K": 9.11, "373 K": 12.0, "673 K": 22.8}, "at_295_K": {"mean_free_path_nm": 10.4, "current_weighted_mean_free_path_nm": 11.0}, "on_the_0_K_Fermi_surface": {"electron_phonon_coupling": 0.369, "transport_coupling": 0.396, "log_mean_phonon_meV": 24.1, "squared_plasma_energy_eV2": 45.2}}, "RPBE": {"resistivity_uohm_cm": {"295 K": 10.3, "373 K": 13.5, "673 K": 25.6}, "at_295_K": {"mean_free_path_nm": 9.4, "current_weighted_mean_free_path_nm": 9.9}, "on_the_0_K_Fermi_surface": {"electron_phonon_coupling": 0.396, "transport_coupling": 0.426, "log_mean_phonon_meV": 22.8, "squared_plasma_energy_eV2": 43.5}}, "r²SCAN with spin–orbit coupling": {"resistivity_uohm_cm": {"295 K": 9.87, "373 K": 13.0, "673 K": 24.7}, "at_295_K": {"mean_free_path_nm": 9.87, "current_weighted_mean_free_path_nm": 10.4}, "on_the_0_K_Fermi_surface": {"electron_phonon_coupling": 0.401, "transport_coupling": 0.446, "log_mean_phonon_meV": 24.5, "squared_plasma_energy_eV2": 46.3}}}, "mean_resistivity_at_295_K": {"range_across_methods_as_percent_of_their_mean": 13.0, "over_copper's_in_the_same_functional": {"r²SCAN": 5.92, "PBEsol": 5.62, "RPBE": 5.54, "r²SCAN with spin–orbit coupling": 5.95}}, "convergence_in_r²SCAN_at_295_K": {"meshes": {"electrons": [16, 16, 16], "phonons": [4, 4, 4], "scattering": [16, 16, 16]}, "compared_with": "only a scattering mesh of half the divisions", "largest_change_of_the_resistivity_along_an_axis_percent": -0.4}, "run_times": ["r²SCAN relaxation of the crystal, with a search for lower electronic states, in the DFT code (4 atoms): 18 s on 16 vCPUs (AMD EPYC).", "PBEsol relaxation of the crystal, with a search for lower electronic states, in the DFT code (4 atoms): 14 s on 32 vCPUs (AMD EPYC).", "RPBE relaxation of the crystal, with a search for lower electronic states, in the DFT code (4 atoms): 15 s on 32 vCPUs (AMD EPYC).", "r²SCAN phonons and phonon-limited resistivity, in the DFT code, 2 runs (4 atoms): 217 to 251 s each on 32 vCPUs (AMD EPYC).", "PBEsol phonons and phonon-limited resistivity, in the DFT code, 2 runs (4 atoms): 124 to 236 s each on 32 vCPUs (AMD EPYC).", "RPBE phonons and phonon-limited resistivity, in the DFT code, 2 runs (4 atoms): 113 to 150 s each on 32 vCPUs (AMD EPYC).", "r²SCAN with spin–orbit coupling phonons and phonon-limited resistivity, in the DFT code, 2 runs (4 atoms): 803 to 972 s each on 32 vCPUs (AMD EPYC)."]}